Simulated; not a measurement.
{"step": "SiClN(CH3)2* → N(CH3)2* + SiCl*", "face": "PtSi(011)", "about": "Part of a network of reactions for the thermal atomic layer deposition of PtSi on itself. The slab was cut from the crystal at rev-vdW-DF2's lattice (a = 5.657, b = 3.626, c = 5.967 Å), and is 8.2 Å thick, with its lowest 50% of atoms held and Si outermost. In rev-vdW-DF2 it had the lowest surface energy of 37 endings of 9 low-index faces that aren't polar, each in its smallest cell, at chemical potentials midway between those of the film's equilibria with its two neighbouring solids. In rev-vdW-DF2's tests of this slab with Cl, CO and an adatom, a finer k-mesh than the energies' moved an energy of adsorption by up to 0.02 eV (1.4%), and more held layers by 0.11 eV (9.7%), where the percentages are of those energies' mean size.", "method": "Plane-wave PAW DFT in our DFT code. rev-vdW-DF2 made the structures and vibrations, from starts that learned potentials proposed, and r²SCAN+rVV10, optB88-vdW and RPBE are single points on those structures. optB88-vdW is close kin to rev-vdW-DF2, so their agreement shows little, and RPBE has no dispersion, so it binds large fragments too weakly. A star marks what is adsorbed. Each fragment is alone in its cell on a clean face, where a film that grows is crowded and rough. Energies are electronic, with no zero-point energy unless they say so. The slab is Pt48Si48, with its lowest 48 atoms held, in a cell of 1.58 nm² by 25 Å, with a dipole correction. Its k-mesh is 2×2 shifted for structures and 2×2 shifted for energies, which are extrapolated from a Gaussian smearing of 0.2 eV. Each energy had a search for lower electronic states. rev-vdW-DF2's also tested for a magnet, and the other methods have spin only where it found one. Wavenumbers are with the slab held still, so by the reduced mass the stretch of a bond to one of its atoms is too low, by up to about half where that atom is much the lighter. Reactants and products are each at their lowest found, and apart, from runs that aren't among those timed here. Atoms count as bonded within 1.22 times the sum of their covalent radii plus 0.1 Å, and hollows of different stacking aren't told apart.", "search": "The learned potential PET-MAD began 18 scans and 40 guesses with the bonds half made, and refined the lowest, which it also tried at 24 other places. Another learned potential climbed from 32 copies of the lowest tops. DFT tried 3 of the lowest paths, and a lower one may exist. Moves between sites and conformers are taken to be faster than the step. One calculator jumped between all these structures, which is the likely cause of any warning on its trajectory's energy.", "known_errors": ["Against 15 barriers of small molecules on Ru, Rh, Ir and NiAl, derived from measurements (three are those of functionals that match molecular beams, one of them RPBE), the mean absolute error was 0.41 eV (46% of the mean size) in rev-vdW-DF2, 0.50 (55%) in r²SCAN+rVV10, 0.35 (39%) in optB88-vdW and 0.16 (18%) in RPBE. On average rev-vdW-DF2 put the 7 from the gas 0.56 eV (77%) too low, the 5 splittings on the surface 0.29 eV (31%) too low and the 3 recombinations 0.28 eV (22%) too high. In rev-vdW-DF2, 29 differences between them of over 0.2 eV (0.87 on average) were 58% off, and 86% had the right sign. So rev-vdW-DF2 missed our pass mark (0.2 eV and 25%, with differences under 50% off and 85% right in sign). RPBE met it. Trends between faces are barely tested. No measured case had a halogen, a precursor or a large ligand, or was on Mo or a silicide.", "A random 162 steps were searched again on PET-MAD alone, about three times as hard and from another seed. In rev-vdW-DF2 its top was over 0.1 eV lower (about 14% of a typical barrier) in 24, and that much higher in 11. Only 10 of the lower ones were converged saddles that lead to the products, and those were at most 0.5 eV lower.", "As a test of the program alone, VASP made r²SCAN+rVV10 single points on the same structures for 1099 steps of smaller fragments without spin. Its barriers differed from our DFT code's by a mean 0.004 eV (0.6% of their mean size), and by at most 0.03."], "outcome": "The top is a saddle that was converged on DFT's forces, with a negative curvature along its mode. DFT relaxations from its two sides gave the structures before and after it. Those could stop at 0.05 eV/Å, so either may be a shelf and no true minimum.", "top_above_the_reactants_eV": {"rev-vdW-DF2": 0.55, "r²SCAN+rVV10": 0.72, "optB88-vdW": 0.5, "RPBE": 0.62, "range": "0.22 eV, 37% of their mean size (0.22 eV without RPBE)"}, "reaction_energy_eV": {"rev-vdW-DF2": 0.01, "r²SCAN+rVV10": 0.12, "optB88-vdW": -0.03, "RPBE": -0.14, "range": "0.26 eV, of values near zero (0.15 eV without RPBE)", "signs": "differ, but only by RPBE's"}, "rates": {"about": "By transition-state theory, at kT/h over the highest in free energy of the top and the two sides, with no tunnelling, diffusion or count of equivalent paths. Where two fragments meet, a constant is per site, and is to be multiplied by both coverages. The adsorbate's atoms vibrate harmonically on a rigid slab, with imaginary modes and those under 50 cm⁻¹ raised to that, which understates the entropy of what is loosely bound.", "°C": [200, 300, 400], "forward": {"rev-vdW-DF2_zero_point_change_to_the_top_eV": -0.05, "rev-vdW-DF2_prefactor_over_the_top_at_300_°C_per_s": "1.1e+13", "log10_rate_constant_per_s": {"rev-vdW-DF2": [7.6, 8.6, 9.3], "r²SCAN+rVV10": [5.9, 7.2, 8.1], "optB88-vdW": [8.2, 9.1, 9.7], "RPBE": [6.9, 8.0, 8.8], "range": [2.3, 1.9, 1.6], "range_without_RPBE": [2.3, 1.9, 1.6]}}, "backward": {"rev-vdW-DF2_zero_point_change_to_the_top_eV": 0.01, "rev-vdW-DF2_prefactor_over_the_top_at_300_°C_per_s": "3.0e+11", "log10_rate_constant_per_s": {"rev-vdW-DF2": [5.6, 6.6, 7.4], "r²SCAN+rVV10": [5.0, 6.2, 6.9], "optB88-vdW": [5.8, 6.8, 7.5], "RPBE": [3.3, 4.7, 5.7], "range": [2.5, 2.1, 1.8], "range_without_RPBE": [0.8, 0.6, 0.6]}}}, "in_rev-vdW-DF2": {"apart": {"SiClN(CH3)2*": "N to 1 Si; Si to 1 Pt and 2 Si", "N(CH3)2*": "N to 1 Si", "SiCl*": "Si to 2 Pt and 1 Si"}, "along_the_path": {"before": {"eV_against_the_top_on_the_structures_mesh": -0.38, "parting_N5–Si10_Å": 1.92, "bonded": "N to 1 Si; Si to 1 Pt and 2 Si"}, "top": {"eV_against_the_top_on_the_structures_mesh": 0.0, "parting_N5–Si10_Å": 2.74, "bonded": "N to 1 Si; Si to 2 Pt and 1 Si"}, "after": {"eV_against_the_top_on_the_structures_mesh": -0.09, "parting_N5–Si10_Å": 3.48, "bonded": "N to 1 Si; Si to 2 Pt and 1 Si"}}, "at_the_top": {"bonds_to_the_slab_Å": {"N5–Si(s)": [1.79], "Si10–Si(s)": [2.35], "Si10–Pt(s)": [2.37, 2.52]}, "own_bonds_Å": {"C1–N5": 1.47, "N5–C6": 1.47, "Si10–Cl11": 2.07}, "bader_charge_e": -0.15, "bader_charges_e": {"C1": 0.31, "N5": -1.37, "C6": 0.31, "Si10": 1.23, "Cl11": -0.72}, "work_function_eV": {"clean": 5.07, "with_it": 4.62}, "d_band_centre_of_the_bonded_atoms_when_clean_eV": -3.4, "largest_move_of_a_slab_atom_Å": 0.69, "wavenumbers_cm-1": "102i 61 77 91 109 159 185 209 246 267 281 304 335 522 549 909 1027 1069 1117 1124 1220 1387 1409 1420 1432 1435 1451 2891 2894 2964 2970 3007 3018", "structure_Å": "C1 0.00 0.00 2.57; H2 1.00 -0.15 2.14; H3 0.09 0.60 3.49; H4 -0.42 -0.99 2.84; N5 -0.86 0.71 1.62; C6 -2.20 0.93 2.17; H7 -2.73 -0.02 2.35; H8 -2.81 1.54 1.47; H9 -2.12 1.48 3.12; Si10 0.10 3.16 0.86; Cl11 -0.78 3.94 2.57; Si(s) -0.74 0.19 -0.09; Pt(s) -0.65 2.39 -1.24; Pt(s) 0.87 4.83 -0.86; Si(s) 2.24 2.38 0.30"}}, "run_times": ["a search for a fragment's poses with the learned potential PET-MAD (107 atoms): 746 s on 16 vCPUs (AMD EPYC).", "a search for a step's saddles with the learned potential PET-MAD (107 atoms): 709 s on 16 vCPUs (Intel Xeon).", "rev-vdW-DF2 search for a saddle and its ends in our DFT code, with the learned potential PET-MAD choosing the steps (107 atoms): 911 s on 16 vCPUs (AMD EPYC).", "rev-vdW-DF2 relaxation of a slab in our DFT code (96 atoms): 43 s on 16 vCPUs (AMD EPYC).", "rev-vdW-DF2 single point on a slab in our DFT code, with a search for lower electronic states, 3 runs (96 to 107 atoms): 25 to 305 s each on 16 vCPUs (AMD EPYC).", "r²SCAN+rVV10 single point on a slab in our DFT code, with a search for lower electronic states, 2 runs (96 to 107 atoms): 137 to 205 s each on 16 vCPUs (AMD EPYC, Intel Xeon).", "optB88-vdW single point on a slab in our DFT code, with a search for lower electronic states, 2 runs (96 to 107 atoms): 42 to 68 s each on 16 vCPUs (AMD EPYC).", "RPBE single point on a slab in our DFT code, with a search for lower electronic states, 2 runs (96 to 107 atoms): 25 to 87 s each on 16 vCPUs (AMD EPYC).", "searches for saddles and their ends with a learned potential, and not DFT (107 atoms): 36 s on one shared H100.", "rev-vdW-DF2 force constants of an adsorbate by finite differences in our DFT code, 2 runs (107 atoms): 641 to 1,541 s each on 16 vCPUs (AMD EPYC, Intel Xeon)."]}